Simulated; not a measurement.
{"formula": "V5Mo2Cr", "space_group": "Pbam", "property": "relaxed structure and formation energy", "method": {"name": "r²SCAN", "program": "dft", "known_error": "On magnetic metals in our tests, it missed measured formation enthalpies by 0.08 eV per atom and volumes by 2% on average. Its competing phases and elements may have used any of our builds. Put on one zero, their energies agreed within 0.13 meV per atom in nine of ten, but about one magnetic run in fifty ended in another state."}, "notes": ["A learned potential took the relaxation's first steps, and DFT finished it. No distortion of lower symmetry was looked for, except any that an order of spins or orbitals brings, so the crystal may be unstable against one.", "The hull is built from a list of measured and predicted phases of these elements, in the same method. Most of those were relaxed by a learned potential and then loosely by DFT, which in a few left the potential's cell as it was.", "In our tests the cohesive energies of 22 transition metals missed by 0.4 eV per atom on average, and a compound carries its elements' errors in proportion.", "The states at the Fermi level are averaged over about 0.1 eV.", "A label such as V1 counts that element's sites, in the structure's order.", "The formation energy is relative to bcc V, bcc Mo and antiferromagnetic bcc Cr.", "Our list of phases has no other structure of this formula, so none was compared.", "r²SCAN puts the magnetic metals Cr, Fe and Co too low in energy beside many of their compounds, so one that has been made can seem unstable, most of all where that element is among its competing phases. In our tests, the formation energies of CoSb, Co₂P, Zr₂Co, HfCo₂, FeGe, FeSi and Cr₃Si lay about 0.1 to 0.2 eV per atom above measured ones, but those of Pt's alloys with Cr or Fe (CrPt₃, FePt, FePt₃ and Fe₃Pt) lay about as far below."], "caution": "Some of these results are doubtful; see the notes after them.", "values": {"formation_energy_eV_per_atom": 0.016, "energy_above_hull_meV_per_atom": 97, "cohesive_energy_eV_per_atom": 4.75, "band_gap_eV": 0.0, "states_at_fermi_level_per_eV_per_atom": 0.72, "unenhanced_sommerfeld_coefficient_mJ_per_K2_per_mol_of_atoms": 1.7, "density_g_per_cm3": 7.54, "volume_Å3_per_atom": 13.73, "magnetic_order": "antiferromagnetic", "kind_of_order_is_decided_in_this_method": false, "net_moment_μB_per_formula_unit": 0.0, "dimensions_of_bonding": 3, "is_polar": false, "nearest_neighbours_Å": {"V–Mo": 2.5, "V–Cr": 2.52, "V–V": 2.52}, "neighbours": {"V1": "2 Cr at 2.52 Å, 8 V (2 at 2.64, 4 at 2.98 and 2 at 3.06 Å) and 4 Mo at 2.68 Å", "V2": "8 V at 2.52 to 3.06 Å, 2 Cr at 2.56 and 3.12 Å and 4 Mo (2 at 2.65 and 2 at 2.95 Å)", "V3": "4 Mo at 2.50 to 2.58 Å, 2 Cr at 2.59 Å and 7 V (2 at 2.78, 1 at 2.79 and 4 at 2.98 Å)", "Mo": "10 V at 2.50 to 2.95 Å, 2 Cr at 3.04 Å and 1 Mo at 3.10 Å", "Cr": "10 V (8 at 2.52 to 2.59 and 2 at 3.12 Å) and 4 Mo at 3.04 Å"}, "lowest_mixture_of_other_formulas": [{"formula": "V3Mo2", "space_group": "R-3m", "share_of_atoms": 0.575, "formation_energy_eV_per_atom": -0.121, "structure_is_by_analogy": true}, {"formula": "V14Mo", "space_group": "P-1", "share_of_atoms": 0.3, "formation_energy_eV_per_atom": -0.04, "structure_is_from": "our own calculations"}, {"formula": "Cr", "share_of_atoms": 0.125}], "energy_above_that_mixture_meV_per_atom": 97}, "structure": {"cell": {"a": 5.032, "b": 10.001, "c": 4.366}, "sites": [["V", "2a", 0, 0, 0], ["V", "4g", 0.14, 0.2539, 0], ["V", "4h", 0.1646, 0.6122, 0.5], ["Mo", "4h", 0.1689, 0.8702, 0.5], ["Cr", "2c", 0, 0.5, 0]], "relaxed_in": "r²SCAN", "before_relaxation": {"source": "a calculated one from the Alexandria database", "space_group": "Pbam", "cell": {"a": 5.076, "b": 10.112, "c": 4.336}, "sites": [["V", "2a", 0, 0, 0], ["V", "4g", 0.1455, 0.2553, 0], ["V", "4h", 0.1607, 0.6115, 0.5], ["Mo", "4h", 0.1654, 0.8707, 0.5], ["Cr", "2c", 0, 0.5, 0]]}}, "notes_on_the_results": {"notes": ["The magnetic order is undecided, since the lowest states are too close to rank with confidence. Only some starts reach its moments, and DFT often gives such a metal moments that the real one lacks, so this one's may not be real."]}, "run_times": {"relaxation_and_ground_state": ["The learned potential PET-OMat, first guess at the structure, which DFT may not use (16 atoms): 8 s on 4 vCPUs (Intel Xeon).", "r²SCAN single point, 5 runs (16 atoms): from 18 s to 63 s (both of those: 48 k-points, spin-polarised) on 4 vCPUs, summing to 3.3 min.", "r²SCAN single point, 34 runs: from 13 s (16 atoms, 210 k-points, spin-polarised, light settings) to 3.4 min (32 atoms, 224 k-points, spin-polarised) on 16 vCPUs, summing to 30 min.", "r²SCAN relaxation, 9 runs: from 13 s (16 atoms, 168 k-points, 7 steps) to 2.8 min (32 atoms, 224 k-points, spin-polarised, 5 steps) on 16 vCPUs, summing to 14 min.", "r²SCAN single point, 2 runs (16 atoms, spin-polarised, light settings): 2.0 min (180 k-points) and 2.9 min (216 k-points) on 16 vCPUs (Intel Xeon).", "r²SCAN single point with band energies (32 atoms, 224 k-points, bands at 116 k-points, spin-polarised): 4.0 min on 16 vCPUs (Intel Xeon).", "Together these used 14 vCPU-hours."]}}